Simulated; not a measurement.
{"formula": "Ta2VC3", "space_group": "C2/m", "property": "magnetic ground state among collinear orders", "method": {"name": "r²SCAN", "program": "dft", "known_error": "On metals of V to Ni other than oxides and halides in our tests, it told rightly whether a magnet has a net moment or is an antiferromagnet in 82 of 96, made strong magnets' net moments 14% too large on average, and gave moments to 13 of 22 that have no magnetic order. Its competing phases and elements may have used one too. Put on one zero, their energies agreed within 0.13 meV per atom in nine of ten, but about one magnetic run in fifty ended in another state."}, "notes": ["The moments are spins alone, and a site's is that within a sphere whose radius is about 0.4 of its atom's shortest bond.", "A label such as Ta1 counts that element's sites, in the structure's order.", "The values with spin–orbit coupling rest on a further run, with no atom moved and the spins started along c. All the others leave it out.", "r²SCAN can give a metal moments that are too large, or that the real one lacks, and can choose the wrong order."], "caution": "Some of these results are doubtful; see the notes after them.", "values": {"magnetic_order": "antiferromagnetic", "kind_of_order_is_decided_in_this_method": true, "net_moment_μB_per_formula_unit": 0.0, "site_moments_μB": {"Ta1": [0.04, -0.04], "V": [0.83, -0.83]}, "with_spin_orbit": {"sizes_of_spin_moments_μB": {"V": 0.83}}, "without_it_on_the_same_k_points": {"sizes_of_spin_moments_μB": {"V": 0.82}}, "list_of_orders": [{"order": "spins opposed in none of the V–V pairs at 3.08 Å, all at 3.12 Å and none at 6.17 Å", "energy_meV_per_magnetic_atom": -16.6}, {"order": "the ground state's order (spins opposed in all of the V–V pairs at 3.08 Å, half at 3.12 Å and none at 6.17 Å)", "energy_meV_per_magnetic_atom": -15.1}, {"order": "spins opposed in all of the V–V pairs at 3.08 Å, all at 3.12 Å and half at 6.17 Å", "energy_meV_per_magnetic_atom": -13.1}, {"order": "spins opposed in none of the V–V pairs at 3.08 Å, all at 3.12 Å and all at 6.17 Å", "energy_meV_per_magnetic_atom": -7.5}, {"order": "parallel spins", "energy_meV_per_magnetic_atom": 0}]}, "structure": {"cell": {"a": 5.376, "b": 9.331, "c": 5.347, "beta": 109.45}, "sites": [["Ta", "2a", 0, 0, 0], ["Ta", "2d", 0, 0.5, 0.5], ["Ta", "4g", 0, 0.3312, 0], ["V", "4h", 0, 0.1685, 0.5], ["C", "4i", 0.2454, 0, 0.745], ["C", "8j", 0.2492, 0.1681, 0.2542]], "relaxed_in": "r²SCAN", "starting_structure": "a calculated one from the Alexandria database"}, "ground_state": {"method": "r²SCAN", "program": "dft", "energy_above_hull_meV_per_atom": 45}, "notes_on_the_results": {"notes": ["By their coarse meshes of k-points, the list's energies can be several meV off.", "Spins are opposed in half of the V–V pairs at 3.09 Å and in all at 3.15 Å. The spins form (1 1 −1) layers 1.3 to 2.6 Å apart, two up and two down.", "This is the lowest state found from 13 collinear starts. The list's distances and energies, per V, are from rougher runs with fewer k-points, on the structure relaxed from parallel spins. With the two compared states relaxed and with the full k-points, this state lies 27 meV per V below parallel spins. The order that is lowest in the list ends 7.4 meV per V above this one. The list leaves out further states, from +1.0 up."]}}